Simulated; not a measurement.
{"formula": "Sr2Ni3RhAs4", "space_group": "P-4m2", "property": "Bader charges", "method": {"name": "r²SCAN, with Bader's analysis of the density", "program": "our DFT code", "known_error": "In our tests on over 100 crystals, our DFT code's and VASP's mean charges of an element differed by 0.01 e in the median, and by about 0.3 e at most, in perchlorates, where our DFT code's match a calculation with all the electrons."}, "notes": ["Sites are numbered by element in the order of the structure's list, and are given only where an element's atoms differ by 0.05 e or more.", "A Bader charge is not an oxidation state: in a salt it's usually smaller, and in an alloy it also counts how the atoms share the space.", "Our own script averages the atoms' charges, and gives any maximum of the density on a bond between two like atoms of a non-metal or metalloid to those atoms.", "Electrons between the atoms, as in an electride, count as an atom's unless the density has a maximum there.", "The remaining notes are on the crystal's structure and ground state.", "r²SCAN can give a metal moments that are too large, or that the real one lacks, and can choose the wrong order."], "caution": "The crystal's structure or ground state is in some doubt; see the notes after the results.", "structure": {"cell": {"a": 4.234, "c": 9.796}, "sites": [["Sr", "2g", 0, 0.5, 0.2546], ["Ni", "1a", 0, 0, 0], ["Ni", "2g", 0, 0.5, 0.6145], ["Rh", "1b", 0.5, 0.5, 0], ["As", "1c", 0.5, 0.5, 0.5], ["As", "1d", 0, 0, 0.5], ["As", "2g", 0, 0.5, 0.8635]], "relaxed_in": "r²SCAN", "starting_structure": "a calculated one from the Alexandria database"}, "values": {"mean_charges_e": {"Sr": 1.38, "Ni": -0.06, "Rh": -0.4, "As": -0.55}, "charges_of_unlike_sites_e": {"Ni1": 0.08, "Ni2": -0.13, "As1": -0.46, "As2": -0.46, "As3": -0.63}, "mean_basin_volumes_Å3": {"Sr": 16.9, "Ni": 13.9, "Rh": 19.1, "As": 20.3}}, "ground_state": {"method": "r²SCAN", "program": "our DFT code", "energy_above_hull_meV_per_atom": 35, "magnetic_order": "antiferromagnetic", "kind_of_order_is_decided_in_this_method": false}, "notes_on_the_results": {"notes": ["The remaining notes are on the crystal's structure and ground state.", "The magnetic order is undecided, since the lowest states are too close to rank with confidence."]}, "run_times": {"this_property": ["Our DFT code, r²SCAN single point with Bader charges (20 atoms, 288 k-points, spin-polarised): 68 s on 16 vCPUs (AMD EPYC)."]}}